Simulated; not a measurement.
{"formula": "Ba5CaTe6", "space_group": "C2/m", "property": "surface energy and band edges", "of": {"face": "(1 0 -1)", "termination": "Te, with Ba5CaTe4 at 0.14 Å beneath it as cut"}, "method": {"name": "r²SCAN+rVV10 on a slab, with HSE06 for the band edges that are marked so", "program": "dft", "known_error": "In our tests on ten faces, ionisation energies were on average 0.4 eV off in HSE06 and 0.8 in r²SCAN, and up to 1.1 and 1.7 too low (MgO), and seven faces' affinities 0.3 and 0.4 eV off on average, and up to 0.9 and 1.2; the surface energy is untested."}, "notes": ["The cut breaks 7.0 Ba–Te (3.45 to 3.59 Å) and 1.4 Ca–Te (3.32 Å) bonds per nm², for the two new faces together.", "The slab is bare and stoichiometric. A learned potential (PET-OMat) chose its cut and starting positions, from which r²SCAN+rVV10 relaxed it, with its middle held. A reconstruction may have been missed.", "The remaining notes are on the crystal's structure and ground state.", "The gap in r²SCAN+rVV10 is typically 20 to 30% too narrow, by our tests.", "With spin–orbit coupling a gap in r²SCAN+rVV10 is usually too narrow, so it needn't be nearer the real one than the gap without."], "values": {"surface_energy_J_per_m2": 0.38, "ionisation_energy_eV": 4.56, "electron_affinity_eV": 2.68, "ionisation_energy_hse06_eV": 4.76, "electron_affinity_hse06_eV": 2.48, "gap_at_face_eV": 1.88, "tensile_surface_stress_averaged_over_directions_N_per_m": 0.5, "outer_atoms_move_out_from_slab_middle_A": {"Te": -0.06}}, "structure": {"cell": {"a": 8.469, "b": 14.666, "c": 8.464, "beta": 109.54}, "sites": [["Ba", "2a", 0, 0, 0], ["Ba", "4g", 0, 0.3306, 0], ["Ba", "4h", 0, 0.1658, 0.5], ["Ca", "2d", 0, 0.5, 0.5], ["Te", "4i", 0.2625, 0, 0.7427], ["Te", "8j", 0.2396, 0.3404, 0.7407]], "relaxed_in": "r²SCAN+rVV10", "starting_structure": "a calculated one from the Alexandria database", "slab": {"atoms": 60, "thickness_A": 17.3, "surface_cell": {"a": 9.77, "b": 14.67, "gamma": 90.0}}}, "ground_state": {"method": "r²SCAN+rVV10", "program": "dft", "energy_above_hull_meV_per_atom": 24, "magnetic_order": "none"}, "notes_on_the_results": {"notes": ["The values leave out spin–orbit coupling, which takes the crystal's gap from 1.88 to 1.62 eV, and can move both band edges."]}, "run_times": {"this_property": ["The learned potential PET-OMat, first guess at the structure, which DFT may not use (12 atoms): 8 s on 4 vCPUs (AMD EPYC).", "The learned potential PET-OMat, screening and relaxations of candidate slabs, 3 runs (at most 128 atoms): from 41 s (1 face) to 4.8 min (17 faces) on 16 vCPUs (AMD EPYC), summing to 6.3 min.", "r²SCAN+rVV10 relaxation in a fixed cell, 6 runs (4 k-points, cell with vacuum): from 28 s (24 atoms, 4 steps) to 99 s (60 atoms, 4 steps) on 16 vCPUs (Intel Xeon), summing to 6.2 min.", "r²SCAN+rVV10 single point, 8 runs: from 16 s (12 atoms, 42 k-points) to 69 s (36 atoms, 6 k-points, cell with vacuum) on 16 vCPUs, summing to 4.8 min.", "r²SCAN+rVV10 single point, 4 runs: from 48 s (12 atoms, 28 k-points) to 99 s (36 atoms, 2 k-points, cell with vacuum) on 4 vCPUs (Intel Xeon), summing to 4.5 min.", "r²SCAN+rVV10 single point with band energies, 3 runs (cell with vacuum): from 91 s (36 atoms, 9 k-points, bands at 20 k-points) to 4.1 min (60 atoms, 4 k-points, bands at 14 k-points) on 16 vCPUs (Intel Xeon), summing to 8.4 min.", "r²SCAN+rVV10 single point with band energies, 2 runs (12 atoms, bands at 1 k-point): 29 s (20 k-points) and 30 s (3×3×3 k-mesh) on 4 vCPUs (Intel Xeon).", "HSE06 single point with band energies (12 atoms, 3×3×3 k-mesh, bands at 4 k-points): 33 s on 16 vCPUs (Intel Xeon).", "HSE06 single point, 3 runs (cell with vacuum): from 72 s (36 atoms, 2 k-points) to 2.9 min (24 atoms, 4 k-points) on 16 vCPUs (Intel Xeon), summing to 6.2 min.", "Together these used 9.0 vCPU-hours.", "These runs were for 3 cuts of its faces together."]}}